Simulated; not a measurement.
{"formula": "Sc3MgN", "space_group": "Pm-3m", "property": "shifts of the vibrations at Γ with pressure", "method": {"name": "harmonic modes at Γ, from force constants by perturbation theory in r²SCAN, in cells with 2% less and more volume, with the shape and atoms relaxed", "program": "The DFT code, with our own scripts for the modes and their slopes", "known_error": "In our only test on a metal, Sb, the slope was nearly twice the measured one, while in 14 insulators without moments, half of 62 measured slopes, all under 10 cm⁻¹ per GPa, were met within 0.4."}, "notes": ["A Grüneisen parameter is −d ln ν/d ln V, and a slope is that times the frequency over the bulk modulus, both at zero pressure and 0 K.", "In our tests on 20 non-magnetic metals in r²SCAN, 1.5 times the k-points along each axis changed the highest line's Grüneisen parameter by 3% or less in 18, and by 10 and 14% in the other two.", "In our tests, two codes' Grüneisen parameters differed by up to 0.15 for lines above 170 cm⁻¹, and mostly by up to 0.4 for those from 90 to 150, and none under 90 was compared.", "The k-points can move a metal's low modes far: in our tests a denser mesh raised one by half in one metal, and made a large imaginary one real in another."], "caution": "Some of these results are doubtful; see the notes after them.", "structure": {"cell": {"a": 4.512}, "sites": [["Sc", "3c", 0, 0.5, 0.5], ["Mg", "1a", 0, 0, 0], ["N", "1b", 0.5, 0.5, 0.5]], "relaxed_in": "r²SCAN", "starting_structure": "a calculated one, made by putting other elements into a structure from the Materials Project or the Crystallography Open Database and relaxing it with the learned potential PET-OMat"}, "values": {"highest_mode_slope_cm-1_per_GPa": 8.4, "highest_mode_gruneisen_parameter": 2.07, "least_gruneisen_parameter_of_modes_from_50_cm-1": 0.35, "modes": [{"frequency_cm-1": 195, "symmetry": "T2u", "allowed_in": "neither Raman nor infrared", "gruneisen_parameter": 0.35, "slope_cm-1_per_GPa": 0.7, "kinetic_energy_and_motion": "Sc 100%"}, {"frequency_cm-1": 250, "symmetry": "T1u", "allowed_in": "infrared", "gruneisen_parameter": 1.21, "slope_cm-1_per_GPa": 3.1, "kinetic_energy_and_motion": "Mg 58%, Sc 41%"}, {"frequency_cm-1": 284, "symmetry": "T1u", "allowed_in": "infrared", "gruneisen_parameter": 1.54, "slope_cm-1_per_GPa": 4.5, "kinetic_energy_and_motion": "Sc 72%, Mg 28%"}, {"frequency_cm-1": 394, "symmetry": "T1u", "allowed_in": "infrared", "gruneisen_parameter": 2.07, "slope_cm-1_per_GPa": 8.4, "kinetic_energy_and_motion": "N 91%; stretches Sc–N"}], "bulk_modulus_GPa": 97}, "ground_state": {"method": "r²SCAN", "program": "dft", "energy_above_hull_meV_per_atom": 0, "magnetic_order": "none"}, "notes_on_the_results": {"notes": ["If it's really a metal, free electrons largely hide the infrared lines.", "A separate calculation of its harmonic spectrum, by frozen waves, found no imaginary mode at its own wavevectors."]}, "run_times": {"this_property": ["r²SCAN relaxation in a fixed cell, 3 runs (5 atoms, 11×11×11 k-mesh, 1 step): 11 s each on 4 vCPUs (Intel Xeon), summing to 33 s.", "r²SCAN DFPT Γ-point phonons with their ground state, 3 runs (5 atoms, 11×11×11 k-mesh): 1.7 to 2.4 min each on 16 vCPUs (Intel Xeon), summing to 6.3 min.", "Together these used 1.7 vCPU-hours."]}}